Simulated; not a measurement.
{"formula": "K4Er3ScO8", "space_group": "R-3m", "property": "point defect", "of": {"defect": "Ho on Er's site"}, "method": {"name": "r²SCAN supercell at one k-point, searched from several starting structures in PBEsol, corrected for its size, and set against HSE06's band edges, with the 4f electrons of Ho held in the core, as many as Ho³⁺ has", "program": "VASP 6.6.1, with our DFT code for the band edges and the permittivity, and pydefect 0.10.1 for the correction", "known_error": "This sort of defect wasn't checked systematically, but donors' levels deeper than 0.1 eV were 0.4 eV from measured ones on average, and anion vacancies' 0.6 eV; any level at which the 4f shell of Ho gains or loses an electron is missing, and so is any charge that needs one; formation energies were 0.5 eV off for Schottky and Frenkel pairs, nearly all in halides, and a like calculation of neutral oxygen vacancies was 0.8 eV off."}, "notes": ["Charges from +2 to −2 were calculated, in a supercell of 64 atoms whose images lie 9.9 Å apart. There, at one mean-value k-point, away from Γ, VASP relaxed 16 defect structures with PBEsol, and then, with r²SCAN, the best at each charge that the defect held. A relaxation stops, often at its first step in the second functional, once it is predicted to gain under 4 meV more in the first or 8 meV in the second, and that gain is counted. One that runs out of steps may have up to 50 meV left. The size correction (after Kumagai and Oba) uses a static permittivity of 8.7 to 18.5 by axis.", "Aligned by the mean electrostatic potential, HSE06's valence-band top lies 0.72 eV below r²SCAN's, and its conduction-band bottom 0.38 eV above r²SCAN's, whose gap is 4.40 eV with the supercell's settings. The 4f electrons of Er are held in the core, so any band edge, level or trapping that they would bring is left out. Unless it is said below, a deep level stays put while those edges move, so its depth changes by that edge's shift.", "The 4f electrons of Ho are held in the core, so any band edge, level or trapping that they would bring is left out.", "O₂ is taken as no richer than at 1000 K and 1 bar, and all else is at 0 K.", "An electron that might trap itself beside it wasn't sought. Only the nearest neighbours are listed, so longer bonds may be left out. HSE06 often makes so wide a gap too narrow, by a few tenths of an eV or, in the widest, by over 2 eV, so levels may lie further from one edge or both than is given, and one just inside the true gap may be missed. The edges' error also passes into the formation energies of charged states, and of those with a shallow or localised carrier.", "The remaining notes are on the crystal's structure and ground state.", "Er is calculated as trivalent, with its 4f electrons held in the core, so their moment and levels are left out. Its PAW file is pslibrary's, regenerated with an added f projector that was set by agreement with VASP.", "The gap in r²SCAN is usually too narrow, but the 4f levels that are left out, above all Pr's and Tb's, can really lie inside a wide gap, and make the real one narrower still."], "caution": "Some of these results are doubtful; see the notes after them.", "structure": {"cell": {"a": 6.724, "c": 18.493}, "sites": [["K", "3a", 0, 0, 0], ["K", "9e", 0.5, 0, 0], ["Er", "9d", 0.5, 0, 0.5], ["Sc", "3b", 0, 0, 0.5], ["O", "6c", 0, 0, 0.2285], ["O", "18h", 0.1617, 0.8383, 0.5607]], "relaxed_in": "r²SCAN", "starting_structure": "a calculated one from the Alexandria database"}, "values": {"host_band_gap_eV": 5.5, "stable_charges": [0], "transition_levels": [], "formation_energy_with_fermi_level_at_valence_band_top_eV": {"0": 0.03}, "formation_energy_with_fermi_level_in_mid_gap_eV": 0.03, "growth_for_these_energies": {"favours_the_defect": "most", "chemical_potentials_from_elements_at_0_K_eV": {"Ho": -2.74, "Er": -2.82}, "in_equilibrium_with": ["the phases into which the crystal would decompose, in its place", "solid KErO₂ from the Materials Project", "solid KHoO₂ from the Materials Project"]}}, "ground_state": {"method": "r²SCAN", "program": "our DFT code", "energy_above_hull_meV_per_atom": 11, "magnetic_order_without_4f_moments": "none"}, "notes_on_the_results": {"notes": ["At a charge of 0, it has 6 O at 2.27 Å, where Er had 6 O at 2.26 Å. At a charge of +1 the defect has the localised hole. 60% of its orbital is on one O, with 6% on another O nearby. The first O's bond to Sc, of 2.19 Å, lengthens by 0.14 Å, its bond to Er, of 2.26 Å, lengthens by 0.11 Å, its bond to Ho, of 2.28 Å, lengthens by 0.11 Å, and its 3 bonds to K, of 2.74 to 2.81 Å, lengthen by 0.01 Å.", "These energies put the crystal 11 meV per atom above its competing phases of other formulas, which is within the functional's error, so it is taken as level with them, which narrows the chemical potentials' range or fixes them.", "The following capture's numbers are only for information, and aren't settled, since the energy of one of its two charges isn't. At a charge of +1 the defect can capture an electron from the conduction-band bottom, which frees 4.96 eV. The atoms then move, by 2.3 amu^½ Å in mass-weighted distance, and give 0.98 eV to phonons, so the emission peaks at 3.98 eV. Of that relaxation, 0.42 eV is the correction for the cell's size, mostly for the ions' polarisation beyond it. The motion and its forces are only those within the cell. By the forces that set off that motion, the phonons' mean energy is 46 meV, and so the Huang–Rhys factor is 21. That makes the band 0.50 eV wide at half its height in the cold, and 0.59 eV at 300 K. The two states' parabolas cross 4.1 eV up, which is the classical barrier to capture without light. Any error in HSE06's gap passes into these energies.", "A hole traps itself beside it by 0.54 eV, and in the perfect crystal by 0.57 eV, so the defect hardly binds it, and the energy and levels at a charge of +1 aren't counted.", "These numbers aren't settled, and are only for information. With the Fermi level at the valence-band top, the formation energy came out at 0.83 eV at a charge of +2 and −0.51 eV at +1. A localised carrier's energy is from an orbital of the distorted cell without it, and moves with its band edge from r²SCAN to HSE06. Counted from the valence-band top, the runs put the level (+1/0) at 0.54 eV."]}, "run_times": {"this_property": ["Our DFT code, r²SCAN single point (16 atoms, 50 k-points): 3 s on 4 vCPUs (AMD EPYC).", "Our DFT code, HSE06 single point with band energies (16 atoms, 25 k-points, bands at 1 k-point): 52 s on 16 vCPUs (Intel Xeon).", "Our DFT code, r²SCAN single point with band energies (16 atoms, 108 k-points, bands at 4 k-points): 19 s on 4 vCPUs (Intel Xeon).", "Our DFT code, r²SCAN DFPT Γ-point phonons, permittivity and Born charges with their ground state (16 atoms, 50 k-points, 72-point k-mesh for the field's response in a reduced basis): 8.0 min on 16 vCPUs (Intel Xeon).", "pydefect, finite-size charge corrections, 17 runs: 2 to 6 s each on 4 vCPUs (AMD EPYC), summing to 60 s.", "Its runs, timed or not, include those on the perfect crystal, and any on an element, but not those behind its hull of competing phases."]}}